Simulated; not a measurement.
{"formula": "MnRh2Ir5", "space_group": "I4/mmm", "property": "band gap", "method": {"name": "HSE06, without phonons or spin–orbit coupling", "program": "dft", "known_error": "In our tests HSE06 closed several narrow gaps, of up to 0.3 eV, and an optical one of 0.75 eV. A zero can also be false where the real crystal has a lower symmetry."}, "notes": ["The remaining notes are on the crystal's structure and ground state.", "r²SCAN can give a metal moments that are too large, or that the real one lacks, and can choose the wrong order."], "values": {"band_gap_eV": 0.0}, "structure": {"cell": {"a": 3.814, "c": 15.328}, "sites": [["Mn", "2a", 0, 0, 0], ["Rh", "4e", 0, 0, 0.2495], ["Ir", "2b", 0, 0, 0.5], ["Ir", "8g", 0, 0.5, 0.1245]], "relaxed_in": "r²SCAN", "starting_structure": "a calculated one from the Alexandria database"}, "ground_state": {"method": "r²SCAN", "program": "dft", "energy_above_hull_meV_per_atom": 18, "band_gap_eV": 0.0, "band_gap_with_spin_orbit_eV": 0.0, "magnetic_order": "ferromagnetic"}, "notes_on_the_results": {"notes": ["Neither spin has a gap at the Fermi level in HSE06."]}, "run_times": {"this_property": ["HSE06 single point with band energies (8 atoms, 147 k-points, bands at 13 k-points, spin-polarised): 35 s on 16 vCPUs (AMD EPYC).", "HSE06 single point (8 atoms, 147 k-points, spin-polarised): 28 s on 16 vCPUs (AMD EPYC).", "Together these used 17 vCPU-minutes."]}}